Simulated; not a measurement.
{"formula": "Ba2WMoO8", "space_group": "I-4", "property": "dielectric response", "method": {"name": "r²SCAN perturbation theory, at 0 K", "program": "dft", "known_error": "In our tests against measurements, in r²SCAN, electronic permittivities under 5, in transition metals' compounds, were typically 10% off (4 crystals), and static ones under 20 were 4% off (85, mostly measured at room temperature)."}, "notes": ["The indices and the reflectance, at normal incidence, hold well below the gap and above the vibrations, and the polarisability is by Clausius and Mossotti's relation. A single permittivity is a mean over directions, and the single index and the reflectance follow from the mean electronic permittivity. The principal indices are listed lowest first, and the birefringence is their spread.", "Tensors have x along a and y in the plane of a and b, and a Born tensor is that of the atom at its site's listed position, with a row for each direction of the field. An element's sites are numbered in the structure's order.", "The listed frequencies are harmonic, at Γ and transverse, with each degenerate set given once. Stability away from Γ wasn't calculated.", "The static permittivity is for a cell that keeps its shape, so it leaves out any part from a piezoelectric strain.", "The values leave out spin–orbit coupling.", "The remaining notes are on the crystal's structure and ground state.", "In a wide-gap oxide of Ti, V, Nb, Ta, Mo or W, the gap in r²SCAN is typically 0 to 15% below the measured edge of absorption, by our tests."], "values": {"static_permittivity": 9.05, "electronic_permittivity": 3.32, "ionic_permittivity": 5.73, "refractive_index": 1.82, "principal_refractive_indices": [1.82, 1.823, 1.823], "birefringence": 0.003, "reflectance_below_the_gap": 0.085, "electronic_polarisability_Å3_per_formula_unit": 21.0, "static_permittivity_tensor": [[9.68, 0, 0], [0, 9.68, 0], [0, 0, 7.79]], "electronic_permittivity_tensor": [[3.32, 0, 0], [0, 3.32, 0], [0, 0, 3.31]], "born_charges_e": [{"site": "Ba1", "mean": 3.03, "tensor": [[3.04, -0.12, 0], [0.12, 3.04, 0], [0, 0, 3.0]]}, {"site": "Ba2", "mean": 3.01, "tensor": [[3.05, -0.08, 0], [0.08, 3.05, 0], [0, 0, 2.94]]}, {"site": "W", "mean": 4.01, "tensor": [[3.95, 0.16, 0], [-0.16, 3.95, 0], [0, 0, 4.11]]}, {"site": "Mo", "mean": 4.07, "tensor": [[4.04, 0.1, 0], [-0.1, 4.04, 0], [0, 0, 4.12]]}, {"site": "O1", "mean": -1.78, "tensor": [[-1.36, 0.75, -0.46], [0.75, -2.19, 0.95], [-0.41, 0.98, -1.78]]}, {"site": "O2", "mean": -1.75, "tensor": [[-1.36, 0.69, 0.41], [0.72, -2.13, -0.89], [0.36, -0.92, -1.76]]}], "infrared_active_frequencies_cm-1": [69, 79, 101, 105, 121, 133, 139, 193, 275, 309, 327, 346, 356, 375, 799, 805, 813, 838], "permittivity_that_each_adds": [0.01, 0.02, 2.34, 0.22, 0.88, 0.08, 0.83, 0.01, 0.23, 0.29, 0.0, 0.0, 0.0, 0.05, 0.01, 0.25, 0.51, 0.0], "other_optical_frequencies_cm-1": [153, 204, 326, 380, 905, 939], "highest_polar_longitudinal_frequency_cm-1": 907}, "structure": {"cell": {"a": 5.63, "c": 12.722}, "sites": [["Ba", "2a", 0, 0, 0], ["Ba", "2c", 0, 0.5, 0.25], ["W", "2b", 0, 0, 0.5], ["Mo", "2d", 0, 0.5, 0.75], ["O", "8g", 0.1229, 0.2697, 0.8279], ["O", "8g", 0.1229, 0.7676, 0.4218]], "relaxed_in": "r²SCAN", "starting_structure": "a guess, made by putting other elements into another crystal's structure, and relaxing or resizing it with learned potentials"}, "ground_state": {"method": "r²SCAN", "program": "dft", "energy_above_hull_meV_per_atom": 0, "magnetic_order": "none"}, "notes_on_the_results": {"notes": ["Of the 5.73 that the ions add to the mean permittivity, 2.34 comes from the vibration at 101 cm⁻¹ (kinetic energy 48% O, 39% Ba and 12% W), 0.88 from that at 121 cm⁻¹ (61% Ba, 15% Mo and 14% W) and 0.83 from that at 139 cm⁻¹ (55% O, 26% Ba and 13% Mo). The polar vibrations' mean frequency, weighted by what each adds and taken over inverse squares, is 125 cm⁻¹.", "The lowest optical vibration's kinetic energy is 37% W, 26% Mo, 19% Ba and 18% O, and the highest one's 100% O."]}, "run_times": {"this_property": ["r²SCAN DFPT Γ-point phonons, permittivity and Born charges with their ground state (12 atoms, 4×4×4 k-mesh, further k-points of its own for the field's response): 16 s on 16 vCPUs (AMD EPYC)."]}}